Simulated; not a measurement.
{"formula": "SrLaTi2O6", "space_group": "I-42m", "property": "a calculation that gave no result", "of": {"calculation": "the spins' linear response", "settings": {"transition": "Curie", "functional": "r2SCAN"}}, "method": {"name": "the spins' linear response, for the crystal as relaxed in r²SCAN+U (U = 1.4 eV on Ti)", "program": "dft"}, "notes": ["The remaining notes are on the crystal's structure and ground state.", "r²SCAN+U can choose the wrong magnetic order, or give one to a crystal that really has none.", "A U can give moments to a compound with one d electron that really has none, as it does the metal SrVO₃, and VO₂, whose ions really pair."], "caution": "The crystal's structure or ground state is in some doubt; see the notes after the results.", "structure": {"cell": {"a": 5.526, "c": 7.934}, "sites": [["Sr", "2a", 0, 0, 0], ["La", "2b", 0, 0, 0.5], ["Ti", "4d", 0, 0.5, 0.25], ["O", "4c", 0, 0.5, 0], ["O", "8i", 0.207, 0.207, 0.2554]], "relaxed_in": "r²SCAN+U (U = 1.4 eV on Ti)", "starting_structure": "a calculated one, made by putting other elements into a structure from the Materials Project or the Crystallography Open Database and relaxing it with the learned potential PET-OMat"}, "ground_state": {"method": "r²SCAN+U", "program": "dft", "energy_above_hull_meV_per_atom": 11, "magnetic_order": "ferromagnetic"}, "notes_on_the_results": {"notes": ["The calculation in r²SCAN gave no ordering temperature. The response leaves out the U with which the crystal was relaxed. On the response's finer mesh some of its spins lose over half of their moment, which makes it another magnetic state, so there are no values.", "The remaining notes are on the crystal's structure and ground state.", "Another structure of this formula, one built by analogy with a form of SrPrMn₂O₆, in space group Pc, lies 7 meV per atom below the crystal.", "The Ti ions lie on a symmetry axis and, by a rough count from the net moment, may have their d level partly filled, and no run started from a Jahn–Teller distortion that alternates from ion to ion. So r²SCAN+U could have missed a gap that needs such a distortion, or an order of the orbitals or charges.", "The crystal comes out as a metal with its U, which suits insulators: a U favours moments, and an order of charges or orbitals that would open a gap can be missed."]}, "run_times": {"this_calculation": ["r²SCAN single point (10 atoms, 5×5×5 k-mesh, spin-polarised, light settings): 22 s on 4 vCPUs (AMD EPYC).", "r²SCAN single point with exchange couplings (10 atoms, 9×9×9 k-mesh, spin-polarised): 7.8 min on 16 vCPUs (AMD EPYC).", "Together these used 2.1 vCPU-hours."]}}